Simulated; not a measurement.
{"step": "Ti(CH3CH(CH3)O)2(NH2)* + H* → Ti(CH3CH(CH3)O)(NH2)* + CH3CH(CH3)OH*", "face": "TiN(100)", "about": "Part of a network of reactions for the thermal atomic layer deposition of TiN on itself. The slab was cut from the crystal at rev-vdW-DF2's lattice (a = 4.230 Å), and is 6.4 Å thick, with its lowest 50% of atoms held and N and Ti outermost. In rev-vdW-DF2 it had the lowest surface energy of 6 endings with the film's own formula, of 6 low-index faces that aren't polar, each in its smallest cell. In rev-vdW-DF2's tests of this slab with Cl, CO and an adatom, a finer k-mesh than the energies' moved an energy of adsorption by up to 0.03 eV (1.4%), a wider cell (where the site was the same) by 0.010 eV (0.5%), and more held layers by 0.12 eV (6.2%), where the percentages are of those energies' mean size. Its low work function can bring the program's warning of density in the vacuum, but 7.5 Å more vacuum moved the energies of NH₃, NH₂ and Br by under 0.001 eV (0.1% of their binding). Vibrations are taken on a rigid slab, so by the reduced mass the stretch of a bond to one of its N, other than H's, can be a quarter or more too low.", "method": "Plane-wave PAW DFT in our DFT code. rev-vdW-DF2 made the structures and vibrations, from starts that learned potentials proposed, and r²SCAN+rVV10, optB88-vdW and RPBE are single points on those structures. optB88-vdW is close kin to rev-vdW-DF2, so their agreement shows little, and RPBE has no dispersion, so it binds large fragments too weakly. A star marks what is adsorbed. Each fragment is alone in its cell on a clean face, where a film that grows is crowded and rough. Energies are electronic, with no zero-point energy unless they say so. The slab is Ti60N60, with its lowest 60 atoms held, in a cell of 1.34 nm² by 27.5 Å, with a dipole correction. Its k-mesh is 2×2 shifted for structures and 2×2 shifted for energies, which are extrapolated from a Gaussian smearing of 0.2 eV. Each energy had a search for lower electronic states. rev-vdW-DF2's also tested for a magnet, and the other methods have spin only where it found one. Wavenumbers are with the slab held still, so by the reduced mass the stretch of a bond to one of its atoms is too low, by up to about half where that atom is much the lighter. Reactants and products are each at their lowest found, and apart, from runs that aren't among those timed here. Atoms count as bonded within 1.22 times the sum of their covalent radii plus 0.1 Å, and hollows of different stacking aren't told apart.", "search": "The learned potential PET-MAD began 18 scans and 40 guesses with the bonds half made, and refined the lowest. Another learned potential climbed from 32 copies of the lowest tops. DFT tried 3 of the lowest paths, and a lower one may exist. Moves between sites and conformers are taken to be faster than the step. One calculator jumped between all these structures, which is the likely cause of any warning on its trajectory's energy.", "known_errors": ["Against 15 barriers of small molecules on Ru, Rh, Ir and NiAl, derived from measurements (three are those of functionals that match molecular beams, one of them RPBE), the mean absolute error was 0.41 eV (46% of the mean size) in rev-vdW-DF2, 0.50 (55%) in r²SCAN+rVV10, 0.35 (39%) in optB88-vdW and 0.16 (18%) in RPBE. On average rev-vdW-DF2 put the 7 from the gas 0.56 eV (77%) too low, the 5 splittings on the surface 0.29 eV (31%) too low and the 3 recombinations 0.28 eV (22%) too high. In rev-vdW-DF2, 29 differences between them of over 0.2 eV (0.87 on average) were 58% off, and 86% had the right sign. So rev-vdW-DF2 missed our pass mark (0.2 eV and 25%, with differences under 50% off and 85% right in sign). RPBE met it. Trends between faces are barely tested. No measured case had a halogen, a precursor or a large ligand, or was on Mo or a silicide.", "In all 26 whole reactions that were checked against tabulated enthalpies (of metal halides, carbonyls and RuO₄), all four methods put the way from the gaseous precursor to the film too far uphill, by a mean 1.6 to 1.9 eV a molecule (47% to 57% of the mean size). Their spread doesn't show this error, and how it's shared among the steps is unknown.", "A random 162 steps were searched again on PET-MAD alone, about three times as hard and from another seed. In rev-vdW-DF2 its top was over 0.1 eV lower (about 14% of a typical barrier) in 24, and that much higher in 11. Only 10 of the lower ones were converged saddles that lead to the products, and those were at most 0.5 eV lower.", "As a test of the program alone, VASP made r²SCAN+rVV10 single points on the same structures for 1099 steps of smaller fragments without spin. Its barriers differed from our DFT code's by a mean 0.004 eV (0.6% of their mean size), and by at most 0.03."], "outcome": "The top is a saddle that was converged on DFT's forces, with a negative curvature along its mode. DFT relaxations from its two sides gave the structures before and after it. Those could stop at 0.05 eV/Å, so either may be a shelf and no true minimum. It's the highest point of a path of several stages, not all of which DFT followed.", "top_above_the_reactants_eV": {"rev-vdW-DF2": 1.48, "r²SCAN+rVV10": 1.73, "optB88-vdW": 1.57, "RPBE": 1.36, "range": "0.37 eV, 24% of their mean size (0.25 eV without RPBE)"}, "reaction_energy_eV": {"rev-vdW-DF2": 1.14, "r²SCAN+rVV10": 1.37, "optB88-vdW": 1.27, "RPBE": 0.95, "range": "0.42 eV, 36% of their mean size (0.23 eV without RPBE)", "signs": "agree"}, "rates": {"about": "By transition-state theory, at kT/h over the highest in free energy of the top and the two sides, with no tunnelling, diffusion or count of equivalent paths. Where two fragments meet, a constant is per site, and is to be multiplied by both coverages. The adsorbate's atoms vibrate harmonically on a rigid slab, with imaginary modes and those under 50 cm⁻¹ raised to that, which understates the entropy of what is loosely bound.", "°C": [200, 300, 400], "forward": {"rev-vdW-DF2_zero_point_change_to_the_top_eV": 0.13, "rev-vdW-DF2_prefactor_over_the_top_at_300_°C_per_s": "2.0e+13", "log10_rate_constant_per_s": {"rev-vdW-DF2": [-3.9, -0.8, 1.3], "r²SCAN+rVV10": [-6.5, -3.0, -0.6], "optB88-vdW": [-4.8, -1.6, 0.6], "RPBE": [-2.5, 0.2, 2.2], "range": [4.0, 3.2, 2.8], "range_without_RPBE": [2.6, 2.2, 1.9]}}, "backward": {"rev-vdW-DF2_zero_point_change_to_the_top_eV": -0.03, "rev-vdW-DF2_prefactor_over_the_top_at_300_°C_per_s": "3.5e+12", "log10_rate_constant_per_s": {"rev-vdW-DF2": [9.2, 9.8, 10.2], "r²SCAN+rVV10": [9.0, 9.7, 10.1], "optB88-vdW": [9.5, 10.1, 10.5], "RPBE": [8.4, 9.2, 9.7], "range": [1.1, 0.9, 0.8], "range_without_RPBE": [0.5, 0.4, 0.4]}}}, "in_rev-vdW-DF2": {"apart": {"Ti(CH3CH(CH3)O)2(NH2)*": "Ti to 1 N and 4 Ti; O to 1 Ti (×2); N to 1 Ti", "H*": "H to 1 Ti", "Ti(CH3CH(CH3)O)(NH2)*": "Ti to 1 N and 4 Ti; O to 1 Ti; N to 1 Ti", "CH3CH(CH3)OH*": "O to 1 Ti"}, "along_the_path": {"before": {"eV_against_the_top_on_the_structures_mesh": -0.16, "parting_Ti1–O23_Å": 2.41, "forming_O23–H27_Å": 0.99, "bonded": "Ti to 1 N and 4 Ti; O to 1 Ti (×2); N to 1 Ti"}, "top": {"eV_against_the_top_on_the_structures_mesh": 0.0, "parting_Ti1–O23_Å": 3.25, "forming_O23–H27_Å": 0.98, "bonded": "Ti to 1 N and 4 Ti; O to 1 Ti; N to 1 Ti"}, "after": {"eV_against_the_top_on_the_structures_mesh": -0.52, "parting_Ti1–O23_Å": 4.4, "forming_O23–H27_Å": 0.99, "bonded": "Ti to 1 N and 4 Ti; O to 1 Ti (×2); N to 1 Ti"}}, "at_the_top": {"bonds_to_the_slab_Å": {"Ti1–N(s)": [1.87], "Ti1–Ti(s)": [2.82, 2.9, 2.91, 3.04], "O12–Ti(s)": [2.24], "N24–Ti(s)": [2.27]}, "own_bonds_Å": {"C2–C6": 1.52, "C6–C8": 1.52, "Ti1–O12": 1.95, "C6–O12": 1.43, "C13–C17": 1.52, "C17–C19": 1.52, "C17–O23": 1.45, "Ti1–N24": 2.03}, "bader_charge_e": -0.12, "bader_charges_e": {"Ti1": 1.3, "C2": 0.02, "C6": 0.53, "C8": 0.01, "O12": -1.2, "C13": 0.02, "C17": 0.48, "C19": 0.01, "O23": -1.12, "N24": -1.3}, "work_function_eV": {"clean": 3.18, "with_it": 2.46}, "d_band_centre_of_the_bonded_atoms_when_clean_eV": 0.79, "largest_move_of_a_slab_atom_Å": 0.15, "wavenumbers_cm-1": "49i 38 44 49 57 62 74 95 110 134 142 147 170 182 237 239 268 275 281 308 355 362 401 410 425 461 477 503 514 552 563 593 799 824 888 899 909 913 923 948 1050 1102 1116 1119 1139 1143 1234 1297 1302 1320 1334 1341 1348 1352 1365 1422 1427 1429 1431 1436 1443 1448 1452 1455 2844 2916 2922 2923 2924 2931 2983 2987 2992 2997 2999 3002 3004 3008 3340 3436 3498", "structure_Å": "Ti1 0.00 0.00 1.85; C2 3.71 -1.29 3.50; H3 4.19 -2.01 4.16; H4 3.65 -0.32 4.02; H5 4.34 -1.17 2.60; C6 2.31 -1.75 3.10; H7 2.40 -2.73 2.57; C8 1.39 -1.93 4.30; H9 1.79 -2.67 5.01; H10 0.40 -2.28 3.96; H11 1.26 -0.97 4.83; O12 1.74 -0.83 2.18; C13 3.72 3.52 3.73; H14 3.69 4.30 4.51; H15 4.26 2.66 4.14; H16 4.28 3.92 2.87; C17 2.31 3.12 3.32; H18 1.80 4.00 2.88; C19 1.48 2.56 4.46; H20 1.97 1.67 4.89; H21 1.37 3.31 5.26; H22 0.48 2.27 4.11; O23 2.38 2.19 2.21; N24 -1.66 1.10 2.23; H25 -2.50 0.61 2.57; H26 -1.66 2.04 2.63; H27 2.53 1.27 2.52; Ti(s) -1.06 -1.76 -0.08; Ti(s) 1.96 -0.99 -0.05; Ti(s) -1.81 1.28 -0.03; Ti(s) 1.23 2.03 -0.05; N(s) 0.07 0.13 -0.01"}}, "notes": ["Whatever has over nine atoms other than H is in a wider cell than the rest. Each energy is taken against its own cell's clean slab."], "run_times": ["a search for a fragment's poses with the learned potential PET-MAD (146 atoms): 1,172 s on 16 vCPUs (AMD EPYC).", "a search for a step's saddles with the learned potential PET-MAD (147 atoms): 3,041 s on 16 vCPUs (Intel Xeon).", "rev-vdW-DF2 search for a saddle and its ends in our DFT code, with the learned potential PET-MAD choosing the steps (147 atoms): 8,113 s on 16 vCPUs (Intel Xeon).", "rev-vdW-DF2 relaxation of a slab in our DFT code (120 atoms): 53 s on 16 vCPUs (AMD EPYC).", "rev-vdW-DF2 single point on a slab in our DFT code, with a search for lower electronic states, 3 runs (120 to 147 atoms): 42 to 764 s each on 16 vCPUs (AMD EPYC, Intel Xeon).", "r²SCAN+rVV10 single point on a slab in our DFT code, with a search for lower electronic states, 2 runs (120 to 147 atoms): 228 to 413 s each on 16 vCPUs (AMD EPYC, Intel Xeon).", "optB88-vdW single point on a slab in our DFT code, with a search for lower electronic states, 2 runs (120 to 147 atoms): 58 to 187 s each on 16 vCPUs (AMD EPYC, Intel Xeon).", "RPBE single point on a slab in our DFT code, with a search for lower electronic states, 2 runs (120 to 147 atoms): 42 to 139 s each on 16 vCPUs (AMD EPYC, Intel Xeon).", "searches for saddles and their ends with a learned potential, and not DFT (147 atoms): 35 s on one shared H100.", "rev-vdW-DF2 force constants of an adsorbate by finite differences in our DFT code, 5 runs (147 atoms): 890 to 2,594 s each on 16 vCPUs (AMD EPYC, Intel Xeon)."]}